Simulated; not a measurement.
{"material": "amorphous Cu₆₂Y₃₈", "nominal_atomic_percent": {"Cu": 62.0, "Y": 38.0}, "how_its_cells_were_made": "The learned potential PET-MAD-S 1.6 cooled 6 melts of about 100 atoms (starting temperature 1600 to 1800 K) at 12 to 14 K/ps, with its pressure corrected to DFT's, to 45% of their starting temperature, and then to 300 K in a few ps. VASP, in r²SCAN at one k-point, without spin, then relaxed each glass's atoms and volume at 0 K. So fast a quench leaves more disorder than a real glass has, and the composition may really crystallise or unmix.", "cell": "Number 5 of 6. One cell's values scatter about the glass's.", "atoms_in_the_cell": {"Cu": 62, "Y": 38}, "structure": {"method": "A learned potential's quench, relaxed in r²SCAN by VASP.", "cubic_cell_side_angstrom": 12.397, "positions_angstrom": {"Cu": [[7.64, 4.48, 1.42], [2.47, 5.77, 7.49], [3.66, 2.67, 3.45], [11.87, 4.59, 0.73], [4.83, 9.71, 5.09], [12.09, 0.72, 8.73], [2.79, 12.19, 0.52], [6.92, 7.8, 8.35], [5.1, 0.8, 0.67], [11.25, 5.64, 3.09], [0.84, 9.59, 2.96], [8.72, 12.37, 7.31], [10.98, 8.58, 5.8], [1.86, 9.98, 8.66], [6.87, 12.13, 11.71], [1.02, 11.83, 4.57], [1.96, 9.86, 0.8], [0.69, 7.18, 3.78], [0.25, 7.81, 8.17], [5.83, 2.86, 9.09], [9.57, 8.16, 0.25], [5.12, 5.39, 8.59], [1.59, 1.46, 2.94], [6.01, 9.89, 3.01], [5.4, 6.62, 4.49], [0.54, 3.24, 8.03], [8.1, 5.88, 11.91], [9.07, 0.28, 2.71], [1.24, 5.03, 11.49], [9.3, 3.69, 11.89], [9.04, 1.83, 4.63], [10.72, 3.85, 4.75], [2.02, 1.15, 8.68], [8.48, 7.75, 10.36], [6.82, 5.82, 6.69], [10.43, 12.07, 10.29], [8.08, 1.53, 0.54], [0.53, 5.4, 9.12], [9.98, 6.46, 4.95], [7.44, 9.31, 11.97], [11.78, 1.64, 4.1], [9.77, 5.88, 1.27], [6.84, 11.87, 1.85], [9.24, 4.66, 6.59], [6.23, 10.0, 7.21], [10.5, 1.22, 12.37], [0.15, 2.19, 1.06], [0.3, 8.98, 10.49], [4.25, 1.77, 7.63], [4.79, 1.4, 5.26], [0.93, 11.85, 7.04], [4.69, 9.66, 9.28], [11.81, 9.55, 0.3], [10.73, 4.51, 8.54], [2.84, 9.89, 10.93], [6.31, 0.21, 8.1], [3.56, 5.33, 11.97], [8.87, 9.99, 6.78], [2.68, 6.31, 4.96], [3.66, 7.66, 0.36], [8.42, 10.26, 3.02], [10.29, 9.47, 10.66]], "Y": [[6.05, 3.5, 11.78], [3.04, 3.75, 9.45], [3.68, 11.91, 3.27], [0.01, 5.64, 6.25], [10.93, 6.37, 10.93], [10.04, 2.99, 2.19], [3.78, 11.47, 7.02], [10.54, 11.47, 4.94], [7.19, 7.54, 1.76], [7.14, 2.5, 6.67], [9.34, 11.11, 0.4], [4.43, 7.71, 7.02], [5.73, 7.14, 10.86], [8.46, 1.5, 9.99], [10.6, 8.47, 2.9], [11.95, 2.86, 10.68], [9.69, 7.32, 7.8], [4.91, 10.22, 0.32], [7.57, 8.26, 5.17], [2.45, 7.32, 9.93], [0.88, 7.16, 0.95], [11.28, 10.38, 8.2], [7.02, 11.79, 5.05], [7.81, 4.94, 4.19], [6.46, 2.07, 2.86], [7.74, 10.43, 9.43], [4.4, 4.32, 5.88], [3.47, 8.31, 3.09], [1.79, 1.89, 5.83], [0.76, 11.82, 10.99], [2.82, 2.59, 0.47], [4.34, 0.3, 10.27], [12.27, 11.98, 1.93], [1.33, 9.16, 5.77], [4.62, 5.2, 2.18], [10.63, 2.06, 6.91], [1.2, 4.27, 3.19], [7.94, 4.93, 9.17]]}}, "density": {"method": "The volume that VASP's r²SCAN gave after the learned potential's quench.", "known_error": "Against 31 measured amorphous metals it was 3% high on average, and its root-mean-square error in a change was 9%.", "g_per_cm3": 6.38}, "resistivity": {"method": "Calculated by the Kubo–Greenwood formula, in r²SCAN without spin, by our plane-wave PAW DFT code, at 500 eV on a shifted 3×3×3 mesh. The formula's delta function is broadened to a half-width of 0.1 eV at 1/e of its height. The conductivity is averaged over the axes. The structure is VASP's relaxed one, with no thermal motion, so the temperature enters only by the Fermi function. Spin–orbit coupling, localisation beyond the cell, and a real sample's impurities, voids and surfaces are left out.", "known_error": "It narrowly missed our bar on 93 measured amorphous metals with under 40% of Mn, Fe and Co. It was about 10% low on average, and the root-mean-square error of the logarithm was 26% (32% among films), against 53% for one constant. By a split made afterwards, the 71 that are based on transition metals give 21% against 28%, with 83% of clearly different pairs in the right order, where our bar is 85%. All ten that measure over 300 µΩ cm came out at 0.4 to 0.7 of that. Only one of the 93 held nitrogen, and none was a boride or phosphide of an early transition metal.", "at_300_k_microohm_cm": 141.0, "at_other_broadenings_microohm_cm": {"0.05 eV": 140.0, "0.2 eV": 142.0, "0.4 eV": 147.0}, "notes_on_the_results": {"cautions": ["Among the checked alloys that were calculated at 100 to 200 µΩ cm, one constant did as well as this method (22%), so a small difference from another such alloy may not be real."]}}, "density_of_states": {"method": "Our sums over the same levels, in r²SCAN without spin, by our plane-wave PAW DFT code, each broadened by exp(−x²/s²) with s = 0.15 eV, and counting both spins.", "known_error": "It wasn't checked against measurements. A measured Sommerfeld coefficient is larger than the bare one, by the electrons' coupling to vibrations and spins.", "at_the_fermi_level_per_ev_and_atom": 0.67}, "run_times": ["r²SCAN ground state and Kubo–Greenwood sums in our DFT code (100 atoms): 401 s on 16 vCPUs (AMD EPYC)."]}